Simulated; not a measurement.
{"series": "Ions by the loss of X from Al(NEt2)X2, in the gas", "what_changes": "the ligand X", "about": "These values are gathered from the members' own records, and the series may have further members that aren't given here. A pair of members is compared in the methods that have both. The methods disagree on it if two put it in opposite orders, each by more than any stated margin, and it's otherwise too close to tell if one is within that margin. Signs are counted likewise. A percentage is null where the mean size is within the margin. Agreement between methods doesn't show that they're right.", "quantities": [{"quantity": "the threshold at 0 K of dissociative attachment, with the electron on what is lost, in eV", "methods_and_checks": ["A threshold is the least energy that an electron has to bring for the parts at rest, with no barrier or resonance calculated, and a negative one means that the step gives out energy. Single points in PySCF, in a triple-zeta basis with diffuse functions (quadruple zeta for CCSD(T)), on ωB97X-D3(BJ) structures, with a shared spin–orbit shift and, unless the value is vertical, zero-point energy. A member may never have been made. Each ion has the lowest form that any start reached. Other isomers weren't searched for, and may lie lower. Thresholds of attachment aren't checked against measurements."], "members": [{"member": "e⁻ + AlH2(NEt2) → AlH(NEt2) + H⁻ (X = H)", "ωB97M-V": 2.97, "PBE0-D3(BJ)": 2.83, "r²SCAN-D4": 2.76, "B2GP-PLYP-D3(BJ)": 3.06, "CCSD(T)": 2.94}, {"member": "e⁻ + AlMe2(NEt2) → AlMe(NEt2) + CH3⁻ (X = Me)", "ωB97M-V": 3.65, "PBE0-D3(BJ)": 3.5, "r²SCAN-D4": 3.41, "B2GP-PLYP-D3(BJ)": 3.55, "CCSD(T)": 3.52}, {"member": "e⁻ + AlCl2(NEt2) → AlCl(NEt2) + Cl⁻ (X = Cl)", "ωB97M-V": 1.62, "PBE0-D3(BJ)": 1.44, "r²SCAN-D4": 1.42, "B2GP-PLYP-D3(BJ)": 1.56, "CCSD(T)": 1.6}], "agreement": {"margin": 0.05, "all methods": {"on_each_member's_sign": {"agree": 3, "disagree": 0}, "on_each_pair's_order": {"agree": 3, "disagree": 0}}, "PBE0-D3(BJ) against ωB97M-V": {"on_each_member's_sign": {"agree": 3, "disagree": 0}, "on_each_pair's_order": {"agree": 3, "disagree": 0}, "mean_difference": -0.157, "mean_absolute_difference_as_percent_of_the_mean_size": 5.7, "mean_absolute_difference_in_changes_between_members_as_percent_of_their_mean_size": 2.0}, "r²SCAN-D4 against ωB97M-V": {"on_each_member's_sign": {"agree": 3, "disagree": 0}, "on_each_pair's_order": {"agree": 3, "disagree": 0}, "mean_difference": -0.217, "mean_absolute_difference_as_percent_of_the_mean_size": 7.9, "mean_absolute_difference_in_changes_between_members_as_percent_of_their_mean_size": 2.0}, "B2GP-PLYP-D3(BJ) against ωB97M-V": {"on_each_member's_sign": {"agree": 3, "disagree": 0}, "on_each_pair's_order": {"agree": 3, "disagree": 0}, "mean_difference": -0.0233, "mean_absolute_difference_as_percent_of_the_mean_size": 3.0, "mean_absolute_difference_in_changes_between_members_as_percent_of_their_mean_size": 9.4}, "CCSD(T) against ωB97M-V": {"on_each_member's_sign": {"agree": 3, "disagree": 0}, "on_each_pair's_order": {"agree": 3, "disagree": 0}, "mean_difference": -0.06, "mean_absolute_difference_as_percent_of_the_mean_size": 2.2, "mean_absolute_difference_in_changes_between_members_as_percent_of_their_mean_size": 5.4}}}, {"quantity": "the threshold at 0 K of dissociative ionisation, in eV", "methods_and_checks": ["A threshold is the least energy that an electron has to bring for the parts at rest, with no barrier or resonance calculated, and a negative one means that the step gives out energy. Single points in PySCF, in a triple-zeta basis with diffuse functions (quadruple zeta for CCSD(T)), on ωB97X-D3(BJ) structures, with a shared spin–orbit shift and, unless the value is vertical, zero-point energy. A member may never have been made. Each ion has the lowest form that any start reached. Other isomers weren't searched for, and may lie lower. The check that follows covers only the members that are marked as within it. On 16 measured thresholds of dissociative ionisation (of halomethanes, three hydrides and three carbonyls), ωB97M-V is off by a mean of 0.25 eV (2.1%), which passes the limit of 3% that was set beforehand, as do its trends."], "members": [{"member": "e⁻ + AlH2(NEt2) → AlH(NEt2)⁺ + H + 2 e⁻ (X = H)", "ωB97M-V": 9.64, "PBE0-D3(BJ)": 9.53, "r²SCAN-D4": 9.62, "B2GP-PLYP-D3(BJ)": 9.64, "CCSD(T)": 9.76}, {"member": "e⁻ + AlMe2(NEt2) → AlMe(NEt2)⁺ + CH3 + 2 e⁻ (X = Me)", "ωB97M-V": 9.26, "PBE0-D3(BJ)": 9.17, "r²SCAN-D4": 9.09, "B2GP-PLYP-D3(BJ)": 9.23, "CCSD(T)": 9.36}, {"member": "e⁻ + AlCl2(NEt2) → AlCl(NEt2)⁺ + Cl + 2 e⁻ (X = Cl)", "ωB97M-V": 11.51, "PBE0-D3(BJ)": 11.43, "r²SCAN-D4": 11.5, "B2GP-PLYP-D3(BJ)": 11.52, "CCSD(T)": 11.59}], "agreement": {"margin": 0.05, "all methods": {"on_each_member's_sign": {"agree": 3, "disagree": 0}, "on_each_pair's_order": {"agree": 3, "disagree": 0}}, "PBE0-D3(BJ) against ωB97M-V": {"on_each_member's_sign": {"agree": 3, "disagree": 0}, "on_each_pair's_order": {"agree": 3, "disagree": 0}, "mean_difference": -0.0933, "mean_absolute_difference_as_percent_of_the_mean_size": 0.9, "mean_absolute_difference_in_changes_between_members_as_percent_of_their_mean_size": 1.3}, "r²SCAN-D4 against ωB97M-V": {"on_each_member's_sign": {"agree": 3, "disagree": 0}, "on_each_pair's_order": {"agree": 3, "disagree": 0}, "mean_difference": -0.0667, "mean_absolute_difference_as_percent_of_the_mean_size": 0.7, "mean_absolute_difference_in_changes_between_members_as_percent_of_their_mean_size": 7.1}, "B2GP-PLYP-D3(BJ) against ωB97M-V": {"on_each_member's_sign": {"agree": 3, "disagree": 0}, "on_each_pair's_order": {"agree": 3, "disagree": 0}, "mean_difference": -0.00667, "mean_absolute_difference_as_percent_of_the_mean_size": 0.1, "mean_absolute_difference_in_changes_between_members_as_percent_of_their_mean_size": 1.8}, "CCSD(T) against ωB97M-V": {"on_each_member's_sign": {"agree": 3, "disagree": 0}, "on_each_pair's_order": {"agree": 3, "disagree": 0}, "mean_difference": 0.1, "mean_absolute_difference_as_percent_of_the_mean_size": 1.0, "mean_absolute_difference_in_changes_between_members_as_percent_of_their_mean_size": 1.8}}}, {"quantity": "the threshold at 0 K of dissociative attachment, with the electron on what remains, in eV", "methods_and_checks": ["A threshold is the least energy that an electron has to bring for the parts at rest, with no barrier or resonance calculated, and a negative one means that the step gives out energy. Single points in PySCF, in a triple-zeta basis with diffuse functions (quadruple zeta for CCSD(T)), on ωB97X-D3(BJ) structures, with a shared spin–orbit shift and, unless the value is vertical, zero-point energy. A member may never have been made. Each ion has the lowest form that any start reached. Other isomers weren't searched for, and may lie lower. Thresholds of attachment aren't checked against measurements."], "members": [{"member": "e⁻ + AlH2(NEt2) → AlH(NEt2)⁻ + H (X = H)", "ωB97M-V": 2.56, "PBE0-D3(BJ)": 2.43, "r²SCAN-D4": 2.52, "B2GP-PLYP-D3(BJ)": 2.59, "CCSD(T)": 2.51}, {"member": "e⁻ + AlMe2(NEt2) → AlMe(NEt2)⁻ + CH3 (X = Me)", "ωB97M-V": 2.6, "PBE0-D3(BJ)": 2.5, "r²SCAN-D4": 2.41, "B2GP-PLYP-D3(BJ)": 2.56, "CCSD(T)": 2.47}, {"member": "e⁻ + AlCl2(NEt2) → AlCl(NEt2)⁻ + Cl (X = Cl)", "ωB97M-V": 3.33, "PBE0-D3(BJ)": 3.31, "r²SCAN-D4": 3.44, "B2GP-PLYP-D3(BJ)": 3.39, "CCSD(T)": 3.31}], "agreement": {"margin": 0.05, "all methods": {"on_each_member's_sign": {"agree": 3, "disagree": 0}, "on_each_pair's_order": {"agree": 2, "disagree": 1}}, "PBE0-D3(BJ) against ωB97M-V": {"on_each_member's_sign": {"agree": 3, "disagree": 0}, "on_each_pair's_order": {"agree": 2, "disagree": 0, "too_close_to_tell": 1}, "mean_difference": -0.0833, "mean_absolute_difference_as_percent_of_the_mean_size": 2.9, "mean_absolute_difference_in_changes_between_members_as_percent_of_their_mean_size": 14.3}, "r²SCAN-D4 against ωB97M-V": {"on_each_member's_sign": {"agree": 3, "disagree": 0}, "on_each_pair's_order": {"agree": 2, "disagree": 0, "too_close_to_tell": 1}, "mean_difference": -0.04, "mean_absolute_difference_as_percent_of_the_mean_size": 4.0, "mean_absolute_difference_in_changes_between_members_as_percent_of_their_mean_size": 39.0}, "B2GP-PLYP-D3(BJ) against ωB97M-V": {"on_each_member's_sign": {"agree": 3, "disagree": 0}, "on_each_pair's_order": {"agree": 2, "disagree": 0, "too_close_to_tell": 1}, "mean_difference": 0.0167, "mean_absolute_difference_as_percent_of_the_mean_size": 1.5, "mean_absolute_difference_in_changes_between_members_as_percent_of_their_mean_size": 13.0}, "CCSD(T) against ωB97M-V": {"on_each_member's_sign": {"agree": 3, "disagree": 0}, "on_each_pair's_order": {"agree": 2, "disagree": 0, "too_close_to_tell": 1}, "mean_difference": -0.0667, "mean_absolute_difference_as_percent_of_the_mean_size": 2.4, "mean_absolute_difference_in_changes_between_members_as_percent_of_their_mean_size": 14.3}}}]}